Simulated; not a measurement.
{"formula": "Ra2MnPuO6", "space_group": "Fm-3m", "property": "magnetic ground state among collinear orders", "method": {"name": "r²SCAN+U (U = 1.7 eV on Mn and 1 eV on Pu)", "program": "dft", "known_error": "On oxides and halides with a U in our tests, it told rightly whether a magnet has a net moment or is an antiferromagnet in 158 of 184, missed measured ordered moments by 0.3 μB on average, and gave an order to 10 of 11 that really have none."}, "notes": ["The moments are spins alone, and a site's is that within a sphere whose radius is about 0.4 of its atom's shortest bond.", "The values with spin–orbit coupling rest on a further run, with no atom moved and the spins started along c. All the others leave it out. A small change in an actinide's spin doesn't show that the coupling matters little.", "Nearly all the compounds of Ra from which the hull is built are copies of like elements' compounds, so a missing competing phase is likelier than usual.", "The moments on plutonium are the spins alone, without the orbital moment, which opposes the spin and is usually as large or larger. The real moments on plutonium, and their order, may be quite different, or they may vanish.", "In our tests on oxides, the gap in r²SCAN with a U missed measured ones by 0.5 eV on average, and was about as often too wide as too narrow.", "With spin–orbit coupling a gap in r²SCAN+U is usually too narrow, so it needn't be nearer the real one than the gap without."], "caution": "Some of these results are doubtful; see the notes after them.", "structure": {"cell": {"a": 8.38}, "sites": [["Ra", "8c", 0.25, 0.25, 0.25], ["Mn", "4a", 0, 0, 0], ["Pu", "4b", 0.5, 0.5, 0.5], ["O", "24e", 0.2344, 0, 0]], "relaxed_in": "r²SCAN+U (U = 1.7 eV on Mn and 1 eV on Pu)", "starting_structure": "a guess, made by putting other elements into another crystal's structure, with its cell estimated from like compounds, by learned potentials and a fit to DFT's volumes"}, "values": {"magnetic_order": "antiferromagnetic", "kind_of_order_is_decided_in_this_method": false, "net_moment_μB_per_formula_unit": 0.0, "site_moments_μB": {"Mn": [2.83, -2.83], "Pu": [3.47, -3.47], "O": [0.06, -0.06, 0.02, -0.02]}, "with_spin_orbit": {"sizes_of_spin_moments_μB": {"Mn": 2.86, "Pu": 3.26}}, "without_it_on_the_same_k_points": {"sizes_of_spin_moments_μB": {"Mn": 2.83, "Pu": 3.47}}}, "ground_state": {"method": "r²SCAN+U", "program": "dft", "energy_above_hull_meV_per_atom": 51}, "notes_on_the_results": {"notes": ["By their coarse meshes of k-points, the list's energies can be several meV off.", "The magnetic order is undecided, since the states that were compared may fill their orbitals differently. The values are for the one that ends lowest. Spins are opposed in 1/3 of the Mn–Pu pairs at 4.19 Å and in 2/3 of the Mn–Mn pairs at 5.93 Å. The spins form alternating (100) layers, 4.2 Å apart. The pairs that O bridges at over 140° are Mn–O–Pu at 4.19 Å (180°), 1/3 opposed.", "This is the lowest state found from five collinear starts. The list's distances and energies, per Mn or Pu atom, are from rougher runs with fewer k-points, on the structure relaxed from parallel spins. With the two compared states relaxed and with the full k-points, this state lies 29 meV per Mn or Pu atom below parallel spins.", "This order drops a symmetry axis through the Mn ions, whose partly filled d level can then take a filling of its orbitals that parallel spins may have missed. So its difference from parallel spins may not be a coupling of the spins, and the order is in doubt.", "An order of the f orbitals shifts atoms by up to 0.02 Å, which is averaged out in the structure that is given. Before that averaging, Mn has 6 O (2 at 1.94 and 4 at 1.97 Å); Pu has 6 O (4 at 2.22 and 2 at 2.24 Å).", "The electrons with a U may settle in several states, and this is the lowest that a search found in this cell. The orbitals with a U have less symmetry than the starting structure, and the atoms were free to follow. A run that starts from free atoms' orbitals, with high parallel spins, ends instead in another insulating state. Before DFT's relaxation, which may have begun from a structure that a learned potential had relaxed, that lies 28 meV per atom above the lowest state that a search of the orbitals finds."]}}